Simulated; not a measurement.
{"material": "CdI₂ on MoSSe", "family": "stacked monolayers of unlike semiconductors", "design": {"first": "MoSSe", "second": "CdI2"}, "what": "The band offsets of one monolayer on another. The barrier for an electron is the second sheet's conduction edge less the first's, and for a hole the first's valence edge less the second's. Where a sheet's two faces are of different elements, the one named last faces the other sheet. A polar sheet's free structure may be given either way up. No sheet's stability was tested. Structures are Cartesian, in Å.", "method": "Each free sheet is relaxed in r²SCAN+rVV10 within its structure type, after a rough relaxation in PBEsol. Its band edges against the vacuum are HSE06's, with r²SCAN's shift by spin–orbit coupling. A slightly strained common cell, relaxed in r²SCAN+rVV10, adds the dipole that joining makes. It stands for a twisted or incommensurate stack, on which the spacing and binding depend. The sheets' mixing of states and screening of each other are left out, as are excitons, and an alloy is one ordered cell. All is in VASP, without spin polarisation.", "check_against_measurements": {"summary": "No barrier for electrons was scored against a measurement in this family. Five between dichalcogenides of Mo, W or Pt were missed by 0.07 eV on average (Baranowski 2017, Li 2021, Catanzaro 2023, Zhao 2024, Zhang 2025). The one that was found for another sheet, from MoS₂ into BN, is converted from two measurements for holes that disagree (Xing 2020, Huberich 2026), and the calculation is 1.3 eV under their mean. The barrier for holes failed its check, mostly through doubtful measurements that it missed by up to 2.8 eV, as from WSe₂ into SnS₂ (Zribi 2019). It was 0.4 to 0.5 eV too small into BN from three dichalcogenides (Ulstrup 2019, Sushko 2020, Magorrian 2022), and 0.4 too large from MoSe₂ into PbI₂ (Xiao 2020). From WS₂ into GaS it is 0.97 eV, against 0.58 for stoichiometric GaS and 0.92 for a sulphur-poor film (Lu 2021). The least change below is a guess from those misses. No binding energy was checked.", "properties": {"barrier for electrons": {"bar": "unchecked", "least_change_taken_as_resolved": "0.6 eV"}}, "failed": {"barrier for holes": "an error in a change of 1.12 eV, against a bar of 0.35 and 1.07 for predicting no change, mostly through three doubtful measurements among nine"}}, "caution": "Some of these results are doubtful; see the notes after them.", "first": {"name": "MoSSe", "formula": "MoSeS", "structure_type": "trigonal prisms, like MoS₂", "edges_against_the_facing_vacuum_eV": {"r2SCAN": {"valence": -5.475, "conduction": -3.816}, "HSE06": {"valence": -5.696, "conduction": -3.662}, "HSE06_with_spin_orbit_shift": {"valence": -5.606, "conduction": -3.668}}, "edges_in_this_cell's_zone": ["K", "K"], "gap_eV": 1.938, "least_direct_gap_eV": 1.938, "vacuum_rise_from_far_to_facing_side_eV": -0.748, "before_relaxing": {"symbols": ["S", "Mo", "Se"], "cell": [[3.1571, 0.0, 0.0], [-1.57855, 2.734129, 0.0], [0.0, 0.0, 17.374148]], "positions": [[-0.0, 1.822753, 7.0], [0.0, 0.0, 8.576602], [-0.0, 1.822753, 10.374148]]}, "relaxed": {"symbols": ["S", "Mo", "Se"], "cell": [[3.239897, 0.0, 0.0], [-1.619949, 2.805833, 0.0], [0.0, 0.0, 17.215508]], "positions": [[-0.0, 1.870555, 7.0], [-0.0, 0.0, 8.522285], [-0.0, 1.870555, 10.215508]]}}, "second": {"name": "CdI2", "formula": "CdI2", "structure_type": "octahedra, like CdI₂", "edges_against_the_facing_vacuum_eV": {"r2SCAN": {"valence": -6.634, "conduction": -3.728}, "HSE06": {"valence": -6.962, "conduction": -3.538}, "HSE06_with_spin_orbit_shift": {"valence": -6.631, "conduction": -3.515}}, "edges_in_this_cell's_zone": ["Γ", "M"], "gap_eV": 3.116, "least_direct_gap_eV": 3.469, "vacuum_rise_from_far_to_facing_side_eV": 0.0, "before_relaxing": {"symbols": ["I", "Cd", "I"], "cell": [[4.0469, 0.0, 0.0], [-2.02345, 3.504718, 0.0], [0.0, 0.0, 17.193598]], "positions": [[0.0, 2.336479, 7.0], [0.0, 0.0, 8.596799], [2.02345, 1.168239, 10.193598]]}, "relaxed": {"symbols": ["I", "Cd", "I"], "cell": [[4.252142, 0.0, 0.0], [-2.126071, 3.682463, 0.0], [0.0, 0.0, 17.452875]], "positions": [[-0.0, 2.454975, 7.0], [-0.0, 0.0, 8.726437], [2.126071, 1.227488, 10.452875]]}}, "alignment": "type I, with both carriers lowest in MoSSe", "barriers_from_first_into_second_eV": {"electron": 0.084, "hole": 1.094}, "stack": {"principal_strains": [[-0.0039, -0.0039], [0.004, 0.004]], "spacing_A": 3.7, "rigid_binding_meV_per_A2": 12.75, "rise_of_second_sheet_by_the_dipole_eV": -0.069, "before_relaxing": {"symbols": ["S", "Mo", "Se", "S", "Mo", "Se", "S", "Mo", "Se", "S", "Mo", "Se", "S", "Mo", "Se", "S", "Mo", "Se", "S", "Mo", "Se", "I", "Cd", "I", "I", "Cd", "I", "I", "Cd", "I", "I", "Cd", "I"], "cell": [[8.53819, 0.0, 0.0], [-4.269094, 7.394289, 0.0], [0.0, 0.0, 24.142383]], "positions": [[3.659224, 0.704218, 7.0], [5.488836, 1.056327, 8.522285], [3.659224, 0.704218, 10.215508], [3.049354, 3.8732, 7.0], [4.878966, 4.225308, 8.522285], [3.049354, 3.8732, 10.215508], [0.609871, 1.760546, 7.0], [2.439483, 2.112654, 8.522285], [0.609871, 1.760546, 10.215508], [2.439484, 7.042181, 7.0], [0.0, 0.0, 8.522285], [2.439484, 7.042181, 10.215508], [1e-06, 4.929527, 7.0], [1.829612, 5.281635, 8.522285], [1e-06, 4.929527, 10.215508], [6.098707, 2.816873, 7.0], [-0.60987, 3.168981, 8.522285], [6.098707, 2.816873, 10.215508], [-3.049353, 5.985854, 7.0], [-1.219741, 6.337962, 8.522285], [-3.049353, 5.985854, 10.215508], [0.31, 2.634763, 17.142383], [-1.824547, 3.867145, 15.415946], [6.713643, 1.402381, 13.689508], [4.579095, 2.634763, 17.142383], [2.444548, 3.867145, 15.415946], [2.444548, 1.402381, 13.689508], [-1.824547, 6.331908, 17.142383], [0.31, 0.17, 15.415946], [4.579095, 5.099526, 13.689508], [2.444548, 6.331908, 17.142383], [4.579095, 0.17, 15.415946], [0.310001, 5.099526, 13.689508]]}, "relaxed": {"symbols": ["S", "Mo", "Se", "S", "Mo", "Se", "S", "Mo", "Se", "S", "Mo", "Se", "S", "Mo", "Se", "S", "Mo", "Se", "S", "Mo", "Se", "I", "Cd", "I", "I", "Cd", "I", "I", "Cd", "I", "I", "Cd", "I"], "cell": [[8.53819, 0.0, 0.0], [-4.269094, 7.394289, 0.0], [0.0, 0.0, 24.369165]], "positions": [[3.660885, 0.708274, 7.003761], [5.490629, 1.056423, 8.53216], [3.664252, 0.700661, 10.228515], [3.050587, 3.870542, 7.005666], [4.877785, 4.226819, 8.532445], [3.046951, 3.872073, 10.234168], [0.610649, 1.758008, 7.004814], [2.439421, 2.111656, 8.534244], [0.606853, 1.761738, 10.232471], [2.44147, 7.042996, 7.004714], [-0.000232, 0.000509, 8.532427], [2.439361, 7.037845, 10.231763], [0.000587, 4.928645, 7.0], [1.830673, 5.280259, 8.528296], [-0.002755, 4.928216, 10.214486], [6.095486, 2.816857, 7.00417], [-0.611491, 3.167431, 8.526683], [6.097435, 2.821639, 10.229819], [-3.052381, 5.987271, 7.003129], [-1.219169, 6.339445, 8.524002], [-3.043992, 5.990182, 10.226252], [0.309519, 2.634522, 17.368619], [-1.825297, 3.865904, 15.653059], [6.714944, 1.402107, 13.923347], [4.57932, 2.633924, 17.368099], [2.44563, 3.867019, 15.653053], [2.441761, 1.4045, 13.924214], [-1.825379, 6.332163, 17.367613], [0.309674, 0.17043, 15.65212], [4.575378, 5.094979, 13.925602], [2.445739, 6.332644, 17.369165], [4.579112, 0.17061, 15.65297], [0.313938, 5.102821, 13.93883]]}}, "notes_on_the_results": {"warnings": ["One barrier is too near zero for this method to settle the type of alignment."]}, "run_times": ["r²SCAN+rVV10 relaxation of a free sheet in VASP, on 10×10 k-points (3 atoms): 259 s on 16 vCPUs (AMD EPYC).", "r²SCAN and HSE06 bands of a free sheet in VASP, on 18×18 k-points (3 atoms): 279 s on 16 vCPUs (Intel Xeon).", "r²SCAN bands of a free sheet with spin–orbit coupling in VASP, on 36×36 k-points (3 atoms): 435 s on 16 vCPUs (Intel Xeon).", "r²SCAN+rVV10 relaxation of a free sheet in VASP, on 8×8 k-points (3 atoms): 350 s on 16 vCPUs (AMD EPYC).", "r²SCAN and HSE06 bands of a free sheet in VASP, on 12×12 k-points (3 atoms): 135 s on 16 vCPUs (AMD EPYC).", "r²SCAN bands of a free sheet with spin–orbit coupling in VASP, on 24×24 k-points (3 atoms): 272 s on 16 vCPUs (AMD EPYC).", "r²SCAN+rVV10 search for the stack's spacing in VASP, on 3×3 k-points (33 atoms): 1,213 s on 16 vCPUs (AMD EPYC).", "r²SCAN+rVV10 relaxation of the stack in VASP, on 3×3 k-points (33 atoms): 1,399 s on 16 vCPUs (AMD EPYC).", "r²SCAN+rVV10 energy and dipole of the stack in VASP, on 3×3 k-points (33 atoms): 447 s on 16 vCPUs (AMD EPYC).", "r²SCAN+rVV10 energy and dipole of the stack's lower sheet in VASP, on 3×3 k-points (21 atoms): 482 s on 16 vCPUs (Intel Xeon).", "r²SCAN+rVV10 energy and dipole of the stack's upper sheet in VASP, on 3×3 k-points (12 atoms): 255 s on 16 vCPUs (AMD EPYC)."]}